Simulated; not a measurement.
{"series": "Loss of an alkene from NEt2 in M(NEt2)2, in the gas", "what_changes": "the central atom, M", "about": "These values are gathered from the members' own records, and the series may have further members that aren't given here. A pair of members is compared in the methods that have both. The methods disagree on it if two put it in opposite orders, each by more than any stated margin, and it's otherwise too close to tell if one is within that margin. Signs are counted likewise. A percentage is null where the mean size is within the margin. Agreement between methods doesn't show that they're right.", "quantities": [{"quantity": "the reaction's enthalpy at 298 K, in kJ/mol", "methods_and_checks": ["Single points, in Gaussian bases, on PBE0-D3(BJ) structures, with shared vibrational and spin–orbit terms. CCSD(T) is in a triple-zeta basis, with MP2's correction to quadruple zeta. A member may never have been made. The check that follows covers only the members that are marked as within it. On 16 measured enthalpies of reductive elimination (of H2, CH4, SiH4 or a halogen, mostly from groups 13 and 14), ωB97M-V is off by a mean of 11 kJ/mol (3.7%), and passes the marks that were set beforehand."], "members": [{"member": "Be(NEt2)2", "ωB97M-V": 76.1, "PBE0-D3(BJ)": 90.6, "r²SCAN-D4": 81.3, "ωB97M(2)": 78.7, "CCSD(T)": 73.5}, {"member": "Mg(NEt2)2", "ωB97M-V": 83.8, "PBE0-D3(BJ)": 99.8, "r²SCAN-D4": 90.7, "ωB97M(2)": 86.1, "CCSD(T)": 80.8}, {"member": "Ca(NEt2)2", "ωB97M-V": 84.7, "PBE0-D3(BJ)": 99.7, "r²SCAN-D4": 90.5, "ωB97M(2)": 87.9, "CCSD(T)": 84.5}, {"member": "Sr(NEt2)2", "ωB97M-V": 83.6, "PBE0-D3(BJ)": 99.1, "r²SCAN-D4": 90.5, "ωB97M(2)": 85.6, "CCSD(T)": 82.6}, {"member": "Ba(NEt2)2", "ωB97M-V": 79.8, "PBE0-D3(BJ)": 94.8, "r²SCAN-D4": 86.0, "ωB97M(2)": 82.2, "CCSD(T)": 77.4}, {"member": "Zn(NEt2)2", "ωB97M-V": 82.9, "PBE0-D3(BJ)": 97.0, "r²SCAN-D4": 90.0, "ωB97M(2)": 85.9, "CCSD(T)": 82.7}, {"member": "Cd(NEt2)2", "ωB97M-V": 83.2, "PBE0-D3(BJ)": 96.7, "r²SCAN-D4": 89.7, "ωB97M(2)": 85.8, "CCSD(T)": 80.4}, {"member": "Ge(NEt2)2", "ωB97M-V": 56.0, "PBE0-D3(BJ)": 69.5, "r²SCAN-D4": 61.0, "ωB97M(2)": 59.3, "CCSD(T)": 55.4}, {"member": "Sn(NEt2)2", "ωB97M-V": 59.4, "PBE0-D3(BJ)": 73.1, "r²SCAN-D4": 65.0, "ωB97M(2)": 63.0, "CCSD(T)": 59.2}, {"member": "Pb(NEt2)2", "ωB97M-V": 62.2, "PBE0-D3(BJ)": 76.5, "r²SCAN-D4": 68.2, "ωB97M(2)": 66.1, "CCSD(T)": 61.8}, {"member": "S(NEt2)2", "ωB97M-V": 78.8, "PBE0-D3(BJ)": 90.3, "r²SCAN-D4": 81.7, "ωB97M(2)": 80.7, "CCSD(T)": 76.0}, {"member": "Se(NEt2)2", "ωB97M-V": 78.2, "PBE0-D3(BJ)": 89.2, "r²SCAN-D4": 81.9, "ωB97M(2)": 80.5, "CCSD(T)": 77.3}, {"member": "Te(NEt2)2", "ωB97M-V": 74.9, "PBE0-D3(BJ)": 87.3, "r²SCAN-D4": 78.8, "ωB97M(2)": 78.4, "CCSD(T)": 74.8}], "agreement": {"margin": 4.0, "all methods": {"on_each_member's_sign": {"agree": 13, "disagree": 0}, "on_each_pair's_order": {"agree": 50, "disagree": 0, "too_close_to_tell": 28}}, "PBE0-D3(BJ) against ωB97M-V": {"on_each_member's_sign": {"agree": 13, "disagree": 0}, "on_each_pair's_order": {"agree": 53, "disagree": 0, "too_close_to_tell": 25}, "mean_difference": 13.8, "mean_absolute_difference_as_percent_of_the_mean_size": 18.3, "mean_absolute_difference_in_changes_between_members_as_percent_of_their_mean_size": 16.1}, "r²SCAN-D4 against ωB97M-V": {"on_each_member's_sign": {"agree": 13, "disagree": 0}, "on_each_pair's_order": {"agree": 53, "disagree": 0, "too_close_to_tell": 25}, "mean_difference": 5.52, "mean_absolute_difference_as_percent_of_the_mean_size": 7.3, "mean_absolute_difference_in_changes_between_members_as_percent_of_their_mean_size": 14.3}, "ωB97M(2) against ωB97M-V": {"on_each_member's_sign": {"agree": 13, "disagree": 0}, "on_each_pair's_order": {"agree": 52, "disagree": 0, "too_close_to_tell": 26}, "mean_difference": 2.82, "mean_absolute_difference_as_percent_of_the_mean_size": 3.7, "mean_absolute_difference_in_changes_between_members_as_percent_of_their_mean_size": 7.1}, "CCSD(T) against ωB97M-V": {"on_each_member's_sign": {"agree": 13, "disagree": 0}, "on_each_pair's_order": {"agree": 50, "disagree": 0, "too_close_to_tell": 28}, "mean_difference": -1.32, "mean_absolute_difference_as_percent_of_the_mean_size": 1.7, "mean_absolute_difference_in_changes_between_members_as_percent_of_their_mean_size": 12.5}}}, {"quantity": "the saddle point's enthalpy over the separate reactants at 298 K, in kJ/mol", "methods_and_checks": ["Single points, in Gaussian bases, on PBE0-D3(BJ) structures, with shared vibrational and spin–orbit terms. CCSD(T) is in a triple-zeta basis, with MP2's correction to quadruple zeta. A member may never have been made. The check that follows covers only the members that are marked as within it. A check on 9 measured activation energies (of β-hydride elimination from alkyls of B, Al and Ga, and of the decay of SiH4, Si2H6 and GeH4) missed its marks, as only 5 gave a saddle in PBE0. With ωB97M-V added for such saddles, 9 of the same cases give one, and ωB97M-V is off by a mean of 10 kJ/mol (6.3%), and most on Si2H6, whose saddle lies under its products. Its changes between like molecules are 83% off, and too few are clear for a verdict."], "members": [{"member": "Be(NEt2)2", "ωB97M-V": 286.8, "PBE0-D3(BJ)": 281.5, "r²SCAN-D4": 277.4, "ωB97M(2)": 288.7, "CCSD(T)": 287.6}, {"member": "Zn(NEt2)2", "ωB97M-V": 267.3, "PBE0-D3(BJ)": 257.7, "r²SCAN-D4": 254.0, "ωB97M(2)": 267.7, "CCSD(T)": 264.6}, {"member": "Cd(NEt2)2", "ωB97M-V": 254.0, "PBE0-D3(BJ)": 240.4, "r²SCAN-D4": 233.0, "ωB97M(2)": 253.3, "CCSD(T)": 248.6}, {"member": "Ge(NEt2)2", "ωB97M-V": 266.0, "PBE0-D3(BJ)": 259.6, "r²SCAN-D4": 254.6, "ωB97M(2)": 267.6, "CCSD(T)": 264.4}, {"member": "Sn(NEt2)2", "ωB97M-V": 255.0, "PBE0-D3(BJ)": 245.4, "r²SCAN-D4": 239.7, "ωB97M(2)": 255.8, "CCSD(T)": 251.3}, {"member": "Pb(NEt2)2", "ωB97M-V": 238.7, "PBE0-D3(BJ)": 228.4, "r²SCAN-D4": 222.2, "ωB97M(2)": 239.3, "CCSD(T)": 233.9}, {"member": "S(NEt2)2", "ωB97M-V": 282.3, "PBE0-D3(BJ)": 273.5, "r²SCAN-D4": 259.9, "ωB97M(2)": 280.5, "CCSD(T)": 276.4}, {"member": "Se(NEt2)2", "ωB97M-V": 271.9, "PBE0-D3(BJ)": 255.0, "r²SCAN-D4": 240.1, "ωB97M(2)": 269.3, "CCSD(T)": 263.3}, {"member": "Te(NEt2)2", "ωB97M-V": 265.6, "PBE0-D3(BJ)": 247.7, "r²SCAN-D4": 233.3, "ωB97M(2)": 263.4, "CCSD(T)": 256.6}], "agreement": {"margin": 4.0, "all methods": {"on_each_member's_sign": {"agree": 9, "disagree": 0}, "on_each_pair's_order": {"agree": 27, "disagree": 3, "too_close_to_tell": 6}}, "PBE0-D3(BJ) against ωB97M-V": {"on_each_member's_sign": {"agree": 9, "disagree": 0}, "on_each_pair's_order": {"agree": 29, "disagree": 1, "too_close_to_tell": 6}, "mean_difference": -10.9, "mean_absolute_difference_as_percent_of_the_mean_size": 4.1, "mean_absolute_difference_in_changes_between_members_as_percent_of_their_mean_size": 29.5}, "r²SCAN-D4 against ωB97M-V": {"on_each_member's_sign": {"agree": 9, "disagree": 0}, "on_each_pair's_order": {"agree": 27, "disagree": 3, "too_close_to_tell": 6}, "mean_difference": -19.3, "mean_absolute_difference_as_percent_of_the_mean_size": 7.3, "mean_absolute_difference_in_changes_between_members_as_percent_of_their_mean_size": 56.5}, "ωB97M(2) against ωB97M-V": {"on_each_member's_sign": {"agree": 9, "disagree": 0}, "on_each_pair's_order": {"agree": 30, "disagree": 0, "too_close_to_tell": 6}, "mean_difference": -0.222, "mean_absolute_difference_as_percent_of_the_mean_size": 0.5, "mean_absolute_difference_in_changes_between_members_as_percent_of_their_mean_size": 11.5}, "CCSD(T) against ωB97M-V": {"on_each_member's_sign": {"agree": 9, "disagree": 0}, "on_each_pair's_order": {"agree": 30, "disagree": 0, "too_close_to_tell": 6}, "mean_difference": -4.54, "mean_absolute_difference_as_percent_of_the_mean_size": 1.8, "mean_absolute_difference_in_changes_between_members_as_percent_of_their_mean_size": 21.8}}}]}